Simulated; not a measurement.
{"material": "amorphous SiO₂/largely crystalline HfO₂ with an oxide layer of 75% V and 25% Lu", "family": "dipole layers between amorphous silica and largely crystalline hafnia", "design": {"dopant": "Lu", "codopant": "V", "share": 75}, "added_cations_1e14_per_cm2": {"Lu": 1.81, "V": 5.44}, "method": "Learned potentials made this structure. NEP89 quenched the two films, and PET-MAD relaxed them, and then, with every mass set to 25 u, melted the middle of the stack at 5000 K, held it at 3200 K for 4.5 ps, cooled it to 1400 K in 9 ps and then to 100 K, and relaxed it. r²SCAN at 500 eV (PAW, Γ point, dipole correction) then relaxed it for up to 12 steps, towards 0.12 eV/Å. Atoms tagged 0 stayed where the potentials put them, and those tagged 2 moved as one body. The undoped stacks' and crystalline oxides' values were calculated beforehand in the DFT code, with the same PAW files. A threshold shift is the vacuum step of a blank, which is the same stack with a layer of HfO₂, less this stack's.", "check_against_measurements": "This method missed its check: for six elements, differences between mean shifts were 0.32 V off, where 0.25 was allowed and predicting no change gives 0.44. That supports a large change's direction, and not its size. The other quantities are unchecked. No measured shift was compared for Lu. No measured shift was compared for V.", "limits": "There is no silicon channel, gate metal or fixed charge, and the layer was put at the interface by hand. The potentials have no explicit long-range electrostatics. PET-MAD's energies favour large dipoles more than r²SCAN's do, so it probably exaggerates differences between layers. The slab's free faces can set its gap. The melt's height is fixed by an assumed volume for each oxide, which the added thickness mostly repeats.", "note": "This is one small glass. Its step scatters from glass to glass by 0.6 to 1.2 V, depending on the layer, so only the mean of many is a prediction. A state's shares are as the DFT code divides it among the atoms, and another division would give other shares.", "zero_of_the_shifts": "The blank only adds HfO₂ to HfO₂, which should shift nothing, yet its vacuum step lies 0.26 ± 0.05 V from that of the stack with no layer, for an unknown cause. So the zero of these shifts is unsure by about that much, and those from the blank were mostly more negative than the measured ones. This layer's mean shift is negative from the blank and positive from the stack with no layer, so the calculation doesn't show which way it moves a threshold.", "threshold_shift_of_all_cells_V": {"mean": -0.112, "standard_error": 0.066, "cells": 127, "mean_from_the_stack_with_no_layer": 0.15}, "r2SCAN": {"vacuum_step_hafnia_less_silica_eV": -1.078, "slab_gap_eV": 1.546, "highest_filled_state_shares": {"O": 0.91, "Si": 0.01, "Hf": 0.04, "Lu": 0.03, "V": 0.0}, "lowest_empty_state_shares": {"O": 0.24, "Si": 0.0, "Hf": 0.01, "Lu": 0.01, "V": 0.75}, "threshold_shift_V": 0.11, "largest_force_left_eV_per_angstrom": 0.119, "dopants": {"Lu": {"effective_coordination_number": 4.75, "oxygen_bond_angstrom": 2.178, "share_of_its_oxygens_on_Si": 0.64, "share_of_its_oxygens_on_Hf": 0.18}, "V": {"effective_coordination_number": 3.72, "oxygen_bond_angstrom": 1.725, "share_of_its_oxygens_on_Si": 0.14, "share_of_its_oxygens_on_Hf": 0.43}}, "Si_O_Si_bridges": 44, "oxygens_on_one_Si": 7, "O_O_bonds": 0}, "structure_from_the_learned_potentials": {"cell_angstrom": [10.5, 10.5, 30.0], "elements": "O O O Si O O Si O O Si Si Si O O Si Si O Si O Si O Si Si Si O O Si O Si O O O Si Si O O Si O O Si O O Si O O O O O O O O O O Si O Si Si O O Si O O O O O O O O Si O O O O Hf Hf O O O O O O O O Hf Hf O O Hf O O O Hf O O O O Hf Hf O O O O Hf O Hf O O O Hf O Hf Hf O O O O O Hf Hf Hf O O O Hf Hf O O Hf O Hf O O O Hf O Hf O O O O Hf O Hf O O O Lu Lu O O O O O V O O O V O V O O O V V O V O O O", "tags": "01101111001111000100001000001101110101111011110100001100111001111000101021211221222121121211111111222211122221221211122112212211122222112112221111111111111111111111111111", "positions_angstrom": [[9.99, 1.163, 5.478], [7.163, 1.176, 11.276], [5.489, 9.725, 10.81], [6.334, 0.602, 7.268], [10.194, 8.323, 9.446], [8.352, 5.878, 13.697], [8.821, 4.365, 13.339], [0.532, 9.651, 11.448], [8.33, 4.993, 7.971], [7.31, 4.896, 9.235], [10.461, 1.917, 9.403], [4.439, 8.816, 10.01], [8.279, 9.466, 10.905], [10.198, 3.279, 10.159], [10.016, 8.405, 7.859], [2.273, 7.023, 7.088], [2.165, 5.665, 6.19], [9.307, 7.208, 13.542], [5.89, 4.426, 8.554], [10.462, 2.546, 6.267], [2.137, 4.033, 8.26], [7.879, 7.685, 6.045], [4.702, 4.532, 11.215], [8.198, 4.75, 6.354], [9.816, 9.944, 7.358], [5.176, 10.099, 6.716], [4.969, 8.501, 6.938], [7.59, 0.715, 6.25], [6.929, 2.813, 11.357], [5.968, 5.585, 10.656], [8.616, 7.689, 7.482], [5.31, 3.064, 11.439], [9.953, 4.797, 10.667], [9.781, 8.714, 10.94], [2.608, 6.528, 8.613], [7.476, 3.359, 9.963], [9.007, 10.452, 6.033], [10.022, 4.597, 12.275], [3.332, 4.586, 10.404], [7.805, 0.301, 10.012], [2.445, 0.432, 12.28], [3.49, 7.952, 6.494], [5.314, 6.732, 11.817], [9.579, 7.509, 11.949], [9.224, 0.926, 9.664], [1.918, 9.281, 14.43], [8.546, 9.016, 5.281], [8.555, 5.543, 10.248], [6.987, 0.029, 8.633], [0.841, 7.789, 7.137], [8.214, 6.169, 5.511], [1.482, 3.083, 5.907], [4.19, 7.492, 10.927], [1.592, 0.027, 13.597], [6.249, 7.796, 6.2], [5.566, 3.624, 7.155], [2.204, 5.179, 9.409], [6.226, 7.675, 12.659], [1.312, 1.156, 9.91], [2.477, 4.132, 6.675], [10.492, 2.224, 7.85], [7.625, 3.47, 12.652], [4.121, 7.336, 16.118], [2.955, 9.59, 9.968], [4.556, 5.469, 12.548], [5.664, 2.043, 7.468], [4.088, 3.887, 6.527], [4.992, 8.235, 8.527], [1.867, 10.441, 10.815], [6.736, 4.058, 6.107], [0.812, 5.536, 10.146], [9.41, 3.754, 5.924], [3.528, 0.433, 22.705], [8.941, 0.421, 20.574], [2.116, 5.689, 23.19], [4.886, 5.608, 20.6], [4.883, 9.159, 20.815], [8.736, 2.191, 24.669], [8.738, 9.187, 24.671], [2.382, 5.544, 20.947], [1.001, 0.44, 22.905], [6.252, 3.941, 22.905], [0.679, 9.19, 24.717], [6.408, 5.712, 19.288], [10.032, 0.439, 24.297], [10.086, 2.166, 20.623], [2.34, 9.268, 21.042], [2.117, 9.189, 23.19], [1.492, 3.523, 14.948], [8.737, 5.691, 24.672], [6.108, 1.712, 17.012], [9.04, 4.003, 20.575], [7.601, 2.203, 21.016], [9.549, 8.295, 16.473], [7.613, 5.672, 21.045], [4.925, 2.078, 20.576], [3.76, 7.404, 20.557], [6.444, 2.228, 19.259], [8.78, 7.434, 22.712], [3.487, 9.187, 24.663], [8.78, 0.435, 22.714], [0.678, 2.19, 24.718], [1.029, 9.212, 19.408], [7.994, 0.002, 15.947], [1.01, 5.829, 19.072], [6.253, 0.442, 22.904], [3.527, 3.937, 22.707], [0.999, 3.939, 22.902], [4.78, 7.439, 24.292], [10.116, 5.747, 20.77], [7.368, 9.19, 23.197], [2.115, 2.19, 23.189], [2.342, 7.504, 19.236], [5.926, 2.19, 24.718], [4.942, 3.728, 18.711], [6.022, 0.351, 14.388], [10.129, 9.229, 20.918], [4.78, 0.438, 24.29], [10.032, 3.939, 24.296], [0.702, 2.141, 18.892], [2.396, 3.785, 18.818], [1.002, 7.439, 22.904], [6.253, 7.441, 22.906], [3.616, 3.876, 20.601], [4.78, 3.939, 24.291], [5.927, 5.689, 24.719], [10.369, 4.027, 18.987], [6.33, 9.141, 19.374], [7.559, 7.434, 19.167], [7.367, 2.191, 23.196], [3.485, 2.188, 24.66], [3.487, 5.691, 24.661], [0.68, 5.688, 24.716], [10.032, 7.439, 24.296], [7.38, 0.435, 19.16], [9.024, 7.455, 20.607], [3.529, 7.435, 22.705], [2.422, 2.247, 21.095], [7.605, 9.196, 21.043], [8.777, 3.938, 22.714], [7.367, 5.69, 23.198], [5.926, 9.192, 24.718], [3.627, 0.453, 20.629], [1.216, 6.044, 17.187], [2.213, 0.644, 19.159], [6.043, 5.742, 17.274], [1.321, 7.654, 15.909], [6.632, 9.673, 12.609], [0.231, 2.197, 16.897], [3.631, 4.47, 16.377], [0.159, 7.041, 14.33], [4.374, 10.185, 16.217], [6.92, 7.455, 15.632], [8.128, 8.731, 15.822], [4.587, 10.5, 18.745], [0.561, 1.107, 14.128], [10.35, 7.578, 19.025], [6.227, 0.311, 16.079], [6.431, 9.162, 17.195], [3.619, 3.42, 17.527], [2.036, 9.429, 17.339], [10.211, 0.305, 18.924], [5.086, 7.511, 18.808], [3.326, 0.078, 17.451], [5.56, 7.317, 16.838], [9.313, 3.466, 14.604], [0.26, 2.596, 15.209], [7.528, 3.942, 19.111], [8.481, 8.62, 14.001], [3.105, 1.811, 16.97]]}, "structure_after_r2SCAN": {"cell_angstrom": [10.5, 10.5, 30.0], "elements": "O O O Si O O Si O O Si Si Si O O Si Si O Si O Si O Si Si Si O O Si O Si O O O Si Si O O Si O O Si O O Si O O O O O O O O O O Si O Si Si O O Si O O O O O O O O Si O O O O Hf Hf O O O O O O O O Hf Hf O O Hf O O O Hf O O O O Hf Hf O O O O Hf O Hf O O O Hf O Hf Hf O O O O O Hf Hf Hf O O O Hf Hf O O Hf O Hf O O O Hf O Hf O O O O Hf O Hf O O O Lu Lu O O O O O V O O O V O V O O O V V O V O O O", "tags": "01101111001111000100001000001101110101111011110100001100111001111000101021211221222121121211111111222211122221221211122112212211122222112112221111111111111111111111111111", "positions_angstrom": [[9.99, 1.163, 5.478], [7.195, 1.169, 11.252], [5.447, 9.739, 10.784], [6.334, 0.602, 7.268], [10.219, 8.316, 9.439], [8.388, 5.878, 13.724], [8.827, 4.365, 13.328], [0.54, 9.671, 11.428], [8.33, 4.993, 7.971], [7.31, 4.896, 9.235], [10.481, 1.918, 9.395], [4.423, 8.798, 9.994], [8.299, 9.463, 10.863], [10.234, 3.256, 10.195], [10.016, 8.405, 7.859], [2.273, 7.023, 7.088], [2.165, 5.665, 6.19], [9.311, 7.224, 13.507], [5.89, 4.426, 8.554], [10.462, 2.546, 6.267], [2.137, 4.033, 8.26], [7.879, 7.685, 6.045], [4.729, 4.51, 11.183], [8.198, 4.75, 6.354], [9.816, 9.944, 7.358], [5.176, 10.099, 6.716], [4.969, 8.501, 6.938], [7.59, 0.715, 6.25], [6.953, 2.806, 11.318], [6.004, 5.557, 10.587], [8.616, 7.689, 7.482], [5.333, 3.043, 11.396], [9.973, 4.785, 10.675], [9.796, 8.71, 10.926], [2.608, 6.528, 8.613], [7.497, 3.331, 9.916], [9.007, 10.452, 6.033], [10.04, 4.602, 12.282], [3.351, 4.58, 10.394], [7.836, 0.308, 9.986], [2.454, 0.494, 12.184], [3.49, 7.952, 6.494], [5.377, 6.706, 11.728], [9.606, 7.488, 11.91], [9.256, 0.917, 9.653], [2.059, 9.228, 14.206], [8.546, 9.016, 5.281], [8.574, 5.512, 10.249], [6.987, 0.029, 8.633], [0.841, 7.789, 7.137], [8.214, 6.169, 5.511], [1.482, 3.083, 5.907], [4.207, 7.467, 10.902], [1.596, -0.014, 13.464], [6.249, 7.796, 6.2], [5.566, 3.624, 7.155], [2.215, 5.176, 9.409], [6.387, 7.633, 12.446], [1.338, 1.138, 9.829], [2.477, 4.132, 6.675], [10.492, 2.224, 7.85], [7.632, 3.502, 12.598], [3.844, 7.248, 15.83], [2.933, 9.54, 9.923], [4.634, 5.463, 12.504], [5.664, 2.043, 7.468], [4.088, 3.887, 6.527], [4.992, 8.235, 8.527], [1.877, 10.439, 10.753], [6.736, 4.058, 6.107], [0.829, 5.526, 10.155], [9.41, 3.754, 5.924], [3.217, 0.437, 22.392], [8.684, 0.426, 20.287], [1.805, 5.694, 22.877], [4.614, 5.598, 20.286], [4.614, 9.152, 20.526], [8.426, 2.195, 24.356], [8.427, 9.191, 24.358], [2.109, 5.561, 20.628], [0.69, 0.444, 22.592], [5.941, 3.945, 22.592], [0.368, 9.195, 24.404], [6.158, 5.704, 18.976], [9.721, 0.443, 23.984], [9.793, 2.177, 20.448], [2.06, 9.286, 20.738], [1.806, 9.194, 22.877], [1.48, 3.438, 14.727], [8.426, 5.695, 24.359], [5.969, 1.77, 16.754], [8.763, 4.007, 20.289], [7.299, 2.204, 20.716], [8.986, 7.997, 16.458], [7.316, 5.664, 20.736], [4.624, 2.102, 20.27], [3.502, 7.39, 20.252], [6.191, 2.222, 18.963], [8.469, 7.438, 22.399], [3.176, 9.192, 24.35], [8.469, 0.439, 22.401], [0.367, 2.195, 24.405], [0.774, 9.213, 19.116], [7.871, -0.022, 15.857], [0.763, 5.833, 18.808], [5.942, 0.446, 22.591], [3.216, 3.941, 22.394], [0.688, 3.944, 22.589], [4.469, 7.444, 23.978], [9.827, 5.749, 20.512], [7.057, 9.195, 22.884], [1.804, 2.195, 22.876], [2.117, 7.532, 18.918], [5.615, 2.194, 24.405], [4.741, 3.773, 18.397], [5.965, 0.438, 14.2], [9.86, 9.229, 20.62], [4.468, 0.443, 23.977], [9.721, 3.943, 23.983], [0.584, 2.172, 18.857], [2.213, 3.804, 18.499], [0.691, 7.443, 22.591], [5.942, 7.445, 22.593], [3.368, 3.89, 20.286], [4.469, 3.944, 23.978], [5.616, 5.693, 24.406], [10.172, 4.007, 18.782], [6.092, 9.126, 19.09], [7.312, 7.422, 18.885], [7.056, 2.195, 22.883], [3.174, 2.192, 24.347], [3.176, 5.695, 24.348], [0.369, 5.693, 24.403], [9.721, 7.443, 23.983], [7.151, 0.427, 18.87], [8.762, 7.456, 20.319], [3.218, 7.44, 22.392], [2.054, 2.275, 20.705], [7.331, 9.196, 20.749], [8.466, 3.942, 22.401], [7.056, 5.695, 22.885], [5.616, 9.196, 24.405], [3.414, 0.414, 20.32], [1.058, 5.995, 16.944], [2.072, 0.599, 18.813], [5.921, 5.793, 16.932], [1.642, 7.53, 15.671], [6.649, 9.656, 12.524], [0.278, 2.206, 16.772], [3.494, 4.504, 16.059], [0.168, 7.144, 14.284], [4.281, 10.161, 15.973], [6.44, 7.608, 15.146], [7.831, 8.703, 15.651], [4.442, 10.536, 18.462], [0.527, 0.991, 14.059], [10.12, 7.571, 18.766], [6.101, 0.344, 15.877], [6.26, 9.096, 16.94], [3.437, 3.451, 17.207], [1.891, 9.425, 17.017], [10.044, 0.367, 18.714], [4.845, 7.49, 18.511], [3.164, 0.094, 17.147], [5.343, 7.32, 16.49], [9.291, 3.408, 14.556], [0.254, 2.527, 15.094], [7.289, 3.93, 18.8], [8.43, 8.615, 13.898], [3.027, 1.814, 16.653]]}, "run_times": ["melt and quench of 2 cells with the learned potential PET-MAD, 64 runs (170 atoms): 2,165 to 5,495 s each on 4 vCPUs (AMD EPYC, Intel Xeon).", "r²SCAN relaxation, 128 runs (170 atoms): 115 to 897 s each on 16 vCPUs (AMD EPYC, Intel Xeon).", "HSE06 single point, 4 runs (170 atoms): 672 to 1,406 s each on 16 vCPUs (AMD EPYC, Intel Xeon)."]}